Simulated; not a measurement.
{"formula": "Sr7Zr(BO3)6", "space_group": "R-3", "property": "point defect", "of": {"defect": "Zr vacancy"}, "method": {"name": "HSE06 supercell at one k-point, with the atoms held where r²SCAN left them after a search in PBEsol, and corrected for its size", "program": "VASP 6.6.1, with our DFT code for the band gap and the permittivities, and pydefect 0.10.1 for the correction", "known_error": "This sort of defect wasn't checked systematically, but donors' levels deeper than 0.1 eV were 0.3 eV from measured ones on average, and anion vacancies' 0.5 eV; it binds localised holes less deeply than our study in r²SCAN, by up to 2 eV in the widest gaps."}, "notes": ["Charges from +2 to −4 were calculated, in a supercell of 64 atoms whose images lie 9.6 Å apart. There, at one mean-value k-point, away from Γ, VASP relaxed 53 defect structures with PBEsol, and then, with r²SCAN, the best at each charge that the defect held. A relaxation stops, often at its first step in the second functional, once it is predicted to gain under 4 meV more in the first or 8 meV in the second, and that gain is counted. One that runs out of steps may have up to 50 meV left. The size correction (after Kumagai and Oba) uses a static permittivity of 10.5 to 11.0 by axis.", "At a charge of −2 or above, the vacancy's holes can bond the anions around it in many ways. So further starting structures brought those anions together, or moved one towards the empty site. The most promising new structures, if any, were also relaxed in r²SCAN, and count where it finds them clearly lower. A still lower one isn't ruled out.", "Only the nearest neighbours are listed, so longer bonds may be left out.", "The remaining notes are on the crystal's structure and ground state.", "The gap in r²SCAN is typically 20 to 30% too narrow, by our tests."], "caution": "Some of these results are doubtful; see the notes after them.", "values": {"host_band_gap_eV": 5.86, "stable_charges": null, "transition_levels": [{"charges": "+1/-2", "above_valence_band_eV": null, "below_conduction_band_eV": null}, {"charges": "-2/-3", "above_valence_band_eV": 1.82, "below_conduction_band_eV": 4.05}, {"charges": "-3/-4", "above_valence_band_eV": 2.1, "below_conduction_band_eV": 3.76}]}, "structure": {"cell": {"a": 12.511, "c": 9.448}, "sites": [["Sr", "3a", 0, 0, 0], ["Sr", "18f", 0.0415, 0.4618, 0.3177], ["Zr", "3b", 0, 0, 0.5], ["B", "18f", 0.055, 0.1997, 0.2426], ["O", "18f", 0.0093, 0.7441, 0.7973], ["O", "18f", 0.0423, 0.1575, 0.3837], ["O", "18f", 0.0501, 0.8678, 0.1564]], "relaxed_in": "r²SCAN", "starting_structure": "a calculated one from the Materials Cloud three-dimensional crystals database, as copied in the data set Massive Atomic Diversity"}, "ground_state": {"method": "r²SCAN", "program": "our DFT code", "energy_above_hull_meV_per_atom": 0, "magnetic_order": "none"}, "notes_on_the_results": {"notes": ["VASP then ran HSE06 on four of the defect's structures and on the perfect cell, with the atoms held. Those are the states that were stable in r²SCAN or might become so, and the hybrid hasn't tested any other charge. The valence-band top is the perfect cell's highest level, moved by r²SCAN's step from its k-point to the true top, and the gap of 5.9 eV is HSE06's by our DFT code.", "As the Fermi level rises through the gap, the defect's charge seems to go from +1 to −2, then −3, then −4. (+1/−2) isn't settled: at a charge of 0, a further hole may well be held like the one before it, but this method can't show by how much. The charge of +1 may not be stable at all, since the state at a charge of −1 may lie lower. (−2/−3) lies 1.82 eV above the valence-band top and 4.05 eV below the conduction-band bottom. (−3/−4) lies 2.10 eV above the valence-band top and 3.76 eV below the conduction-band bottom.", "Counting from the valence-band top, the study from r²SCAN's energies, in the same gap, has (+1/−3) unsettled at 1.04 eV; (−3/−4) at 2.97 eV. That study's energy at a charge of −3 isn't plain r²SCAN's, whose self-interaction tends to spread a carrier. The trapped hole's energy is taken from its orbital, as calculated in the same structure without that carrier. Not all of that study's levels are settled.", "At a charge of −4, its 6 nearest O (at first 2.08 Å away) move about 0.6 Å outwards. At a charge of −3, with one unpaired electron and 90% of the atoms' spin on two O, its 6 nearest O (at first 2.08 Å away) move by 0.4 to 0.7 Å outwards. At a charge of −2, one O atom nearby moves 1.2 Å towards the site, and then has 1 B at 1.34 Å, while 4 other O atoms move 0.7 to 1.1 Å, and two O have formed a bond of 1.50 Å. At a charge of +1, with one unpaired electron and 88% of the atoms' spin on two O, one O atom nearby moves 1.9 Å, into the empty site, and then has 1 O at 1.26 Å, while 2 other O atoms move 1.5 to 1.6 Å towards the site.", "At a charge of +1, HSE06 leaves a force of 1.5 eV/Å, net of any in the perfect cell, on an atom, so that state might gain up to some tenths of an eV by relaxing. With self-interaction taken out, the study in r²SCAN traps a hole 2.97 eV from the valence-band top, at a charge of −3. Methods can differ by half an eV or more on such a carrier, even on one structure.", "These further numbers aren't settled. By HSE06's own states, at +1, −2, −3 and −4, (+1/−2) lies 0.98 eV above the valence-band top.", "HSE06 often makes so wide a gap too narrow, by a few tenths of an eV or, in the widest, by over 2 eV, so levels may lie further from one edge or both than is given, and one just inside the true gap may be missed."]}, "run_times": {"this_property": ["Our DFT code, r²SCAN single point (32 atoms, 3×3×3 k-mesh): 14 s on 4 vCPUs (AMD EPYC).", "Our DFT code, HSE06 single point with band energies (32 atoms, 3×3×3 k-mesh, bands at 1 k-point): 97 s on 16 vCPUs (AMD EPYC).", "Our DFT code, r²SCAN single point with band energies (32 atoms, 54 k-points, bands at 4 k-points): 9 s on 16 vCPUs (AMD EPYC).", "Our DFT code, r²SCAN DFPT Γ-point phonons, permittivity and Born charges with their ground state (32 atoms, 3×3×3 k-mesh, further k-points of its own for the field's response): 60 s on 16 vCPUs (AMD EPYC).", "pydefect, finite-size charge corrections, 60 runs: 2 to 4 s each on 4 vCPUs, summing to 2.4 min.", "Its runs, timed or not, include those on the perfect crystal, and the semilocal search for the defect's structures."]}}